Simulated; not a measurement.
{"formula": "TaNbVMo", "space_group": "F-43m", "property": "magnetocrystalline anisotropy and orbital moments", "method": {"name": "r²SCAN with spin–orbit coupling, in the projected form, by second variation, summed by tetrahedra", "program": "dft", "known_error": "On 20 ferromagnetic metals in our tests, given their measured structures and orders, it had the measured easy direction for 16 and the anisotropy constant within a factor of two for 10, but another order can reverse its sign. r²SCAN has no unique form for spins that can tilt. On 60 random magnets with small cells, in the DFT code but with smearing, older PAW data and coarser k-meshes, the spin–orbit part in its multicollinear form, which we trust less, differed from the projected form's by a median of 21%, and had the other sign for 6. In the projected form, second variation came within 10% of self-consistent runs for 56 of the 58 of those that had both."}, "notes": ["In the calculated order, spins are opposed in half of the V–V pairs at 4.53 Å and in all at 6.41 Å. The real crystal's pattern can be another.", "The anisotropy is for 0 K, and includes the dipolar energy. We haven't tested the orbital moments against measurements.", "The remaining notes are on the crystal's structure and ground state.", "r²SCAN can give a metal moments that are too large, or that the real one lacks, and can choose the wrong order."], "caution": "Some of these results are doubtful; see the notes after them.", "structure": {"cell": {"a": 6.413}, "sites": [["Ta", "4a", 0, 0, 0], ["Nb", "4b", 0.5, 0.5, 0.5], ["V", "4c", 0.25, 0.25, 0.25], ["Mo", "4d", 0.75, 0.75, 0.75]], "relaxed_in": "r²SCAN", "starting_structure": "a calculated one from the Open Quantum Materials Database"}, "values": {"anisotropy_constant_MJ_per_m3": 0.021, "anisotropy_energy_meV_per_magnetic_atom": 0.0087, "easy_axis": "[1 −1 1]", "direction_is_clear_of_the_k_point_error": false, "orbital_moments_μB": {"spins along [1 −1 1]": {"Ta": -0.019, "Nb": -0.011, "V": -0.089}, "spins along [110]": {"Ta": -0.011, "Nb": -0.005, "V": -0.094}}}, "ground_state": {"method": "r²SCAN", "program": "dft", "energy_above_hull_meV_per_atom": 69, "magnetic_order": "antiferromagnetic"}, "notes_on_the_results": {"notes": ["Spin–orbit coupling is added to the collinear state by second variation. In r²SCAN the spin moments within atomic spheres are Ta ±0.06, Nb ±0.08, V ±1.48 μB.", "The easy axis comes out as [1 −1 1]. Spins at right angles to it, along [110], cost 0.0087 meV per magnetic atom more, so K = 0.021 MJ/m³, to within about 0.040 from the k-points and how they are summed. K is too near its error, so which direction is easier isn't settled. The order has less symmetry than the crystal, and this is for the domain whose spins are reversed by the shortest step along [101] and kept by that along [011].", "In meV per magnetic atom, the energy along [110] less that along [1 −1 1] is made of −0.0004 from spin–orbit coupling in second variation with smearing, +0.0158 from removing the smearing and −0.0067 from the dipolar fields between the atoms (without a sample's shape). Half the change in each element's spin–orbit energy is Ta −0.0626, Nb +0.0340, V +0.0479, Mo −0.0079. That splits what two elements cause together equally between them, and would add up to the first part if second order were exact. The shares leave out what removing the smearing adds, so they are at best a rough guide to which element causes the anisotropy.", "Orbital moments are means over a site's atoms, projected on orthogonalised (Löwdin) atomic orbitals, in second variation, and positive where parallel to the atom's spin.", "The elements' parts nearly cancel, so second variation may be far off a self-consistent result.", "The dipolar part is summed over the spin density of the run without spin–orbit coupling. It leaves out each atom's field on itself, taking an atom to be all the points that lie nearest to it.", "In its projected form, r²SCAN sees the spin density only along the direction that is being tested, so a tilt of the spins away from that direction has no exchange field.", "By the DFT code's own check, second variation's spin–orbit part may be off even in sign, through terms of higher order in the coupling or too coarse a k-mesh.", "The finest k-mesh has 6,912 points. The directions' energies are summed on it by tetrahedra, which have no smearing but converge more slowly with the k-mesh. The density, the spin and orbital moments and the elements' shares have a Gaussian smearing of 0.1 eV. The PAW data and the cutoff, of 495 eV, are the defaults of the DFT code.", "The remaining notes are on the crystal's structure and ground state.", "In its magnetic order, a distortion strains the crystal by up to 0.3%, which is averaged out in the structure that is given."]}, "run_times": {"this_property": ["r²SCAN single point (8 atoms, 256 k-points, spin-polarised): 14 s on 4 vCPUs (Intel Xeon).", "NumPy and SciPy, dipolar sum over the spin density: 2 s on 4 vCPUs (Intel Xeon).", "r²SCAN single point with force-theorem magnetic anisotropy, continued from the converged state, 2 runs (8 atoms, 256 k-points, spin-polarised): 3.6 min (2,048-point k-mesh for the non-self-consistent bands) and 8.9 min (6,912-point k-mesh for the non-self-consistent bands) on 4 vCPUs (Intel Xeon).", "Together these used 51 vCPU-minutes."]}}